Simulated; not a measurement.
{"material": "amorphous SiO₂/largely crystalline HfO₂ with an oxide layer of 50% Ga and 50% Sn", "family": "dipole layers between amorphous silica and largely crystalline hafnia", "design": {"dopant": "Sn", "codopant": "Ga", "share": 50}, "added_cations_1e14_per_cm2": {"Ga": 3.63, "Sn": 3.63}, "method": "Learned potentials made this structure. NEP89 quenched the two films, and PET-MAD relaxed them, and then, with every mass set to 25 u, melted the middle of the stack at 5000 K, held it at 3200 K for 4.5 ps, cooled it to 1400 K in 9 ps and then to 100 K, and relaxed it. r²SCAN at 500 eV (PAW, Γ point, dipole correction) then relaxed it for up to 12 steps, towards 0.12 eV/Å. Atoms tagged 0 stayed where the potentials put them, and those tagged 2 moved as one body. The undoped stacks' and crystalline oxides' values were calculated beforehand in the DFT code, with the same PAW files. A threshold shift is the vacuum step of a blank, which is the same stack with a layer of HfO₂, less this stack's.", "check_against_measurements": "This method missed its check: for six elements, differences between mean shifts were 0.32 V off, where 0.25 was allowed and predicting no change gives 0.44. That supports a large change's direction, and not its size. The other quantities are unchecked. No measured shift was compared for Ga. No measured shift was compared for Sn.", "limits": "There is no silicon channel, gate metal or fixed charge, and the layer was put at the interface by hand. The potentials have no explicit long-range electrostatics. PET-MAD's energies favour large dipoles more than r²SCAN's do, so it probably exaggerates differences between layers. The slab's free faces can set its gap. The melt's height is fixed by an assumed volume for each oxide, which the added thickness mostly repeats.", "note": "This is one small glass. Its step scatters from glass to glass by 0.6 to 1.2 V, depending on the layer, so only the mean of many is a prediction. A state's shares are as the DFT code divides it among the atoms, and another division would give other shares.", "zero_of_the_shifts": "The blank only adds HfO₂ to HfO₂, which should shift nothing, yet its vacuum step lies 0.26 ± 0.05 V from that of the stack with no layer, for an unknown cause. So the zero of these shifts is unsure by about that much, and those from the blank were mostly more negative than the measured ones.", "threshold_shift_of_all_cells_V": {"mean": 0.035, "standard_error": 0.071, "cells": 122, "mean_from_the_stack_with_no_layer": 0.296}, "r2SCAN": {"vacuum_step_hafnia_less_silica_eV": -0.945, "slab_gap_eV": 2.94, "highest_filled_state_shares": {"O": 0.94, "Si": 0.0, "Hf": 0.04, "Sn": 0.01, "Ga": 0.01}, "lowest_empty_state_shares": {"O": 0.58, "Si": 0.03, "Hf": 0.06, "Sn": 0.3, "Ga": 0.03}, "threshold_shift_V": -0.023, "largest_force_left_eV_per_angstrom": 0.113, "dopants": {"Ga": {"effective_coordination_number": 4.44, "oxygen_bond_angstrom": 1.918, "share_of_its_oxygens_on_Si": 0.06, "share_of_its_oxygens_on_Hf": 0.88}, "Sn": {"effective_coordination_number": 4.5, "oxygen_bond_angstrom": 2.003, "share_of_its_oxygens_on_Si": 0.42, "share_of_its_oxygens_on_Hf": 0.58}}, "Si_O_Si_bridges": 43, "oxygens_on_one_Si": 10, "O_O_bonds": 0}, "structure_from_the_learned_potentials": {"cell_angstrom": [10.5, 10.5, 29.0], "elements": "O O O Si O O Si O O Si Si Si O O Si Si O Si O Si O Si Si Si O O Si O Si O O O Si Si O O Si O O Si O O Si O O O O O O O O O O Si O Si Si O O Si O O O O O O O O Si O O O O Hf Hf O O O O O O O O Hf Hf O O Hf O O O Hf O O O O Hf Hf O O O O Hf O Hf O O O Hf O Hf Hf O O O O O Hf Hf Hf O O O Hf Hf O O Hf O Hf O O O Hf O Hf O O O O Hf O Hf O O O Sn O O O Ga O O Sn O O Ga O O O Ga O O Sn Sn Ga", "tags": "0110111100111100010000100000110111010111101111010000110011100111100010102121122122212112121111111122221112222122121112211221221112222211211222111111111111111111111111", "positions_angstrom": [[9.99, 1.163, 5.414], [7.235, 1.085, 11.017], [5.343, 8.183, 13.562], [6.334, 0.602, 7.204], [10.379, 8.283, 9.334], [7.1, 6.624, 12.481], [8.359, 1.934, 13.88], [0.644, 9.579, 11.385], [8.33, 4.993, 7.907], [7.31, 4.896, 9.171], [0.144, 1.865, 9.358], [4.48, 8.696, 9.972], [8.422, 9.403, 10.581], [0.209, 3.062, 10.516], [10.016, 8.405, 7.795], [2.273, 7.023, 7.024], [2.165, 5.665, 6.126], [8.309, 6.344, 11.472], [5.89, 4.426, 8.49], [10.462, 2.546, 6.203], [2.137, 4.033, 8.196], [7.879, 7.685, 5.981], [0.79, 5.389, 14.165], [8.198, 4.75, 6.29], [9.816, 9.944, 7.294], [5.176, 10.099, 6.652], [4.969, 8.501, 6.874], [7.59, 0.715, 6.186], [6.716, 2.555, 11.371], [7.607, 6.249, 9.995], [8.616, 7.689, 7.418], [5.086, 2.25, 11.376], [0.103, 4.571, 11.135], [9.884, 8.73, 10.792], [2.608, 6.528, 8.549], [2.5, 2.874, 12.962], [9.007, 10.452, 5.969], [10.273, 6.495, 14.69], [3.133, 4.805, 10.577], [7.943, 0.264, 9.863], [2.96, 0.497, 11.683], [3.49, 7.952, 6.43], [5.496, 7.025, 12.474], [9.494, 7.436, 11.673], [9.269, 1.091, 9.569], [7.325, 2.741, 12.877], [8.546, 9.016, 5.217], [7.16, 8.582, 15.825], [6.987, 0.029, 8.569], [0.841, 7.789, 7.073], [8.214, 6.169, 5.447], [1.482, 3.083, 5.843], [4.903, 7.504, 11.011], [4.597, 0.68, 11.747], [6.249, 7.796, 6.136], [5.566, 3.624, 7.091], [2.186, 5.196, 9.346], [4.775, 5.618, 12.884], [1.396, 0.854, 9.598], [2.477, 4.132, 6.611], [10.492, 2.224, 7.786], [7.28, 3.676, 10.33], [5.105, 10.078, 10.61], [2.864, 9.056, 9.929], [2.408, 5.439, 14.58], [5.664, 2.043, 7.404], [4.088, 3.887, 6.463], [4.992, 8.235, 8.463], [1.969, 10.232, 10.642], [6.736, 4.058, 6.043], [0.678, 5.478, 9.934], [9.41, 3.754, 5.86], [3.474, 0.38, 21.769], [10.0, 3.698, 16.518], [2.062, 5.636, 22.254], [2.646, 2.75, 15.742], [10.364, 8.604, 19.97], [8.683, 2.138, 23.734], [8.685, 9.134, 23.735], [2.182, 5.543, 20.033], [0.947, 0.387, 21.969], [6.198, 3.888, 21.969], [0.625, 9.138, 23.781], [5.952, 5.894, 18.354], [9.978, 0.386, 23.361], [2.24, 0.391, 14.889], [2.602, 9.213, 20.133], [2.063, 9.136, 22.254], [0.366, 3.904, 14.637], [8.684, 5.638, 23.736], [2.381, 10.452, 17.912], [8.523, 3.973, 19.659], [9.918, 5.487, 19.696], [3.864, 2.058, 18.083], [4.915, 7.735, 18.394], [8.332, 2.962, 15.195], [3.406, 7.234, 19.666], [3.388, 0.892, 16.393], [8.726, 7.381, 21.776], [3.433, 9.134, 23.727], [8.726, 0.382, 21.778], [0.624, 2.137, 23.782], [8.936, 7.303, 16.127], [4.729, 5.582, 19.934], [3.59, 3.787, 19.602], [6.199, 0.389, 21.968], [3.473, 3.884, 21.771], [0.945, 3.886, 21.966], [4.726, 7.386, 23.356], [8.567, 5.143, 16.449], [7.314, 9.138, 22.262], [2.061, 2.138, 22.253], [7.449, 7.402, 17.985], [5.872, 2.137, 23.782], [9.938, 7.133, 17.791], [5.872, 5.633, 16.312], [2.275, 2.225, 20.154], [4.726, 0.386, 23.354], [9.978, 3.886, 23.36], [1.26, 1.961, 14.234], [9.868, 1.717, 13.361], [0.948, 7.386, 21.968], [6.199, 7.388, 21.971], [3.455, 0.635, 19.629], [4.726, 3.886, 23.355], [5.873, 5.636, 23.783], [1.017, 5.145, 12.475], [6.274, 9.131, 17.692], [1.11, 4.788, 17.19], [7.313, 2.138, 22.261], [3.431, 2.135, 23.724], [3.433, 5.638, 23.726], [0.626, 5.635, 23.78], [9.978, 7.386, 23.36], [3.83, 4.823, 17.773], [8.864, 7.39, 19.606], [3.475, 7.382, 21.769], [7.726, 1.939, 20.005], [1.933, 7.521, 18.318], [8.723, 3.885, 21.778], [7.314, 5.637, 22.263], [5.873, 9.139, 23.782], [6.06, 1.883, 18.446], [7.628, 9.17, 20.002], [10.492, 1.724, 16.04], [7.799, 0.517, 14.547], [3.151, 4.626, 12.548], [5.813, 2.34, 16.442], [5.036, 10.089, 16.176], [7.543, 0.359, 17.683], [8.69, 0.228, 19.8], [9.13, 4.94, 11.672], [9.536, 3.044, 18.291], [9.295, 0.286, 16.642], [9.822, 9.078, 15.941], [10.077, 0.137, 18.53], [1.09, 9.241, 18.756], [5.018, 2.427, 20.109], [5.281, 10.491, 18.913], [5.171, 0.442, 13.228], [2.78, 4.484, 16.32], [7.418, 5.742, 20.056], [6.842, 3.911, 18.32], [6.842, 3.984, 16.098], [6.14, 9.752, 14.485], [0.844, 6.004, 18.594]]}, "structure_after_r2SCAN": {"cell_angstrom": [10.5, 10.5, 29.0], "elements": "O O O Si O O Si O O Si Si Si O O Si Si O Si O Si O Si Si Si O O Si O Si O O O Si Si O O Si O O Si O O Si O O O O O O O O O O Si O Si Si O O Si O O O O O O O O Si O O O O Hf Hf O O O O O O O O Hf Hf O O Hf O O O Hf O O O O Hf Hf O O O O Hf O Hf O O O Hf O Hf Hf O O O O O Hf Hf Hf O O O Hf Hf O O Hf O Hf O O O Hf O Hf O O O O Hf O Hf O O O Sn O O O Ga O O Sn O O Ga O O O Ga O O Sn Sn Ga", "tags": "0110111100111100010000100000110111010111101111010000110011100111100010102121122122212112121111111122221112222122121112211221221112222211211222111111111111111111111111", "positions_angstrom": [[9.99, 1.163, 5.414], [7.186, 1.071, 11.013], [5.152, 8.146, 13.414], [6.334, 0.602, 7.204], [10.349, 8.27, 9.338], [7.031, 6.594, 12.473], [8.188, 1.797, 13.686], [0.603, 9.556, 11.379], [8.33, 4.993, 7.907], [7.31, 4.896, 9.171], [0.12, 1.835, 9.341], [4.434, 8.649, 9.951], [8.39, 9.395, 10.576], [0.192, 3.044, 10.468], [10.016, 8.405, 7.795], [2.273, 7.023, 7.024], [2.165, 5.665, 6.126], [8.253, 6.329, 11.466], [5.89, 4.426, 8.49], [10.462, 2.546, 6.203], [2.137, 4.033, 8.196], [7.879, 7.685, 5.981], [0.628, 5.312, 13.983], [8.198, 4.75, 6.29], [9.816, 9.944, 7.294], [5.176, 10.099, 6.652], [4.969, 8.501, 6.874], [7.59, 0.715, 6.186], [6.615, 2.542, 11.292], [7.562, 6.257, 9.986], [8.616, 7.689, 7.418], [4.997, 2.222, 11.234], [0.037, 4.564, 11.03], [9.841, 8.71, 10.792], [2.608, 6.528, 8.549], [2.373, 2.81, 12.75], [9.007, 10.452, 5.969], [10.109, 6.425, 14.461], [3.078, 4.83, 10.544], [7.921, 0.259, 9.868], [2.884, 0.47, 11.607], [3.49, 7.952, 6.43], [5.407, 6.946, 12.401], [9.434, 7.422, 11.668], [9.231, 1.096, 9.564], [7.131, 2.743, 12.83], [8.546, 9.016, 5.217], [6.946, 8.485, 15.625], [6.987, 0.029, 8.569], [0.841, 7.789, 7.073], [8.214, 6.169, 5.447], [1.482, 3.083, 5.843], [4.86, 7.415, 10.924], [4.506, 0.671, 11.659], [6.249, 7.796, 6.136], [5.566, 3.624, 7.091], [2.138, 5.204, 9.318], [4.717, 5.525, 12.803], [1.341, 0.787, 9.542], [2.477, 4.132, 6.611], [10.492, 2.224, 7.786], [7.267, 3.647, 10.292], [5.05, 10.033, 10.586], [2.816, 9.0, 9.895], [2.253, 5.334, 14.417], [5.664, 2.043, 7.404], [4.088, 3.887, 6.463], [4.992, 8.235, 8.463], [1.912, 10.175, 10.589], [6.736, 4.058, 6.043], [0.592, 5.463, 9.812], [9.41, 3.754, 5.86], [3.138, 0.219, 21.412], [9.806, 3.53, 16.245], [1.726, 5.475, 21.896], [2.387, 2.594, 15.469], [10.058, 8.448, 19.608], [8.346, 1.977, 23.376], [8.348, 8.973, 23.377], [1.885, 5.389, 19.689], [0.611, 0.226, 21.611], [5.862, 3.727, 21.612], [0.289, 8.976, 23.423], [5.649, 5.714, 18.029], [9.642, 0.225, 23.003], [2.014, 0.239, 14.518], [2.29, 9.053, 19.784], [1.727, 8.975, 21.897], [0.156, 3.816, 14.351], [8.347, 5.477, 23.378], [2.09, 10.289, 17.572], [8.24, 3.81, 19.324], [9.633, 5.326, 19.379], [3.603, 1.883, 17.734], [4.658, 7.577, 18.096], [8.154, 2.676, 15.095], [3.121, 7.074, 19.323], [3.107, 0.711, 16.07], [8.39, 7.22, 21.419], [3.097, 8.973, 23.37], [8.39, 0.221, 21.42], [0.288, 1.976, 23.424], [8.684, 7.171, 15.833], [4.436, 5.434, 19.636], [3.301, 3.619, 19.291], [5.863, 0.228, 21.611], [3.137, 3.723, 21.413], [0.609, 3.725, 21.608], [4.39, 7.225, 22.998], [8.357, 4.978, 16.049], [6.978, 8.977, 21.904], [1.725, 1.977, 21.896], [7.189, 7.18, 17.669], [5.536, 1.976, 23.425], [9.67, 6.932, 17.476], [5.625, 5.475, 15.967], [1.979, 2.06, 19.793], [4.39, 0.225, 22.997], [9.642, 3.725, 23.002], [1.068, 1.846, 13.936], [9.664, 1.623, 13.087], [0.612, 7.225, 21.61], [5.863, 7.227, 21.613], [3.169, 0.467, 19.293], [4.39, 3.725, 22.997], [5.537, 5.475, 23.425], [0.956, 5.151, 12.319], [6.065, 8.97, 17.522], [0.908, 4.623, 16.906], [6.977, 1.977, 21.903], [3.095, 1.974, 23.367], [3.097, 5.477, 23.368], [0.29, 5.474, 23.423], [9.642, 7.225, 23.002], [3.642, 4.675, 17.484], [8.58, 7.201, 19.274], [3.139, 7.221, 21.412], [7.421, 1.798, 19.668], [1.657, 7.365, 17.968], [8.387, 3.724, 21.42], [6.977, 5.476, 21.905], [5.536, 8.978, 23.424], [5.759, 1.732, 18.067], [7.308, 9.023, 19.562], [10.345, 1.571, 15.755], [7.683, 0.333, 14.288], [3.063, 4.568, 12.485], [5.548, 2.224, 16.069], [4.804, 9.974, 15.984], [7.297, 0.265, 17.38], [8.382, 0.103, 19.426], [9.073, 4.921, 11.605], [9.302, 2.881, 18.0], [9.054, 0.182, 16.321], [9.613, 8.942, 15.722], [9.815, 0.019, 18.214], [0.798, 9.076, 18.404], [4.737, 2.29, 19.758], [5.012, 10.347, 18.654], [5.042, 0.47, 13.155], [2.585, 4.314, 16.065], [7.108, 5.562, 19.718], [6.606, 3.749, 17.95], [6.632, 3.844, 15.768], [5.954, 9.689, 14.342], [0.569, 5.852, 18.274]]}, "run_times": ["melt and quench of 2 cells with the learned potential PET-MAD, 64 runs (166 atoms): 2,485 to 5,979 s each on 4 vCPUs (AMD EPYC, Intel Xeon).", "r²SCAN relaxation, 128 runs (166 atoms): 150 to 1,558 s each on 16 vCPUs (AMD EPYC, Intel Xeon).", "HSE06 single point, 4 runs (166 atoms): 434 to 637 s each on 16 vCPUs (AMD EPYC)."]}